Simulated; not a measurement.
{"material": "amorphous Al₀.₉Lu₀.₁O₁.₅ on GaN", "family": "amorphous insulators on GaN and silicon carbide", "design": {"channel": "GaN", "host": "Al", "guest": "Lu", "share": 0.1, "nitrogen": 0}, "what": "one periodic stack of amorphous Al₀.₉Lu₀.₁O₁.₅ and GaN(0001), with two interfaces", "formula": "Al45Ga120Lu5H18N120O84", "method": "Quenched from the melt with the learned potential PET-MAD, and partly relaxed in r²SCAN with the channel's inner planes held. The barriers use this stack's line-up, HSE06 edges for the channel, and dielectric-dependent PBE0 edges for the vibrating glass. The channel is two mirrored halves, whose backs are capped with hydrogen and face each other across a gap.", "check_against_measurements": {"summary": "Barriers for holes were compared with 18 photoemission values from three groups, mostly of simple oxides on GaN. A change of insulator within one group's values was 0.63 eV off, against 1.03 eV for predicting no change, but among the metal oxides alone it was hardly better than predicting no change. Barriers for electrons failed the same check (1.6 eV off, no better than no change), and oxynitrides, the interface's own dipole and the other properties are unchecked.", "properties": {"barrier for holes": {"bar": "missed, with an error in a change of 0.63 eV, where 0.5 was allowed and predicting no change gives 1.03", "least_change_taken_as_resolved": "0.65 eV"}}, "failed": {"barrier for electrons": "an error in a change of 1.63 eV, against a bar of 0.50 and 1.60 for predicting no change"}}, "known_limit": "Against 12 measured cases on GaN and SiC, ten of this method's conduction edges were within about 0.8 eV, as often high as low. MgO's was about 3 eV too low, and that of an oxide of Al and Ti 1.5 eV too high. So a change in the barrier for electrons between insulators was no better than predicting none.", "caveats": ["By our own rule, a cell is partly crystallised if its cations' strongest Bragg peak is over half a perfect crystal's. Glassy ones have 0.15 to 0.4 of it, and some lie between.", "The hybrid's gaps of these glasses can miss those of real films by about 2 eV either way. Silica's is 9.9 eV against a measured 8.9 (Afanas'ev and Stesmans, 2000), and MgO's barriers on GaN are 2.3 eV for holes and 0.1 for electrons, against a measured 1.2 and 2.8 (Supardan and colleagues, 2019)."], "against_photoemission": "This very pair wasn't compared. In the check's Al₂O₃ on GaN, the insulator's conduction edge over the channel's valence edge is 0.13 eV above the median of 3 series of measurements (whose values span 0.8 eV), and the barrier for holes is within 0.1 eV of the median of 2 series of measurements (whose values span 0.8 eV). This design may miss by another amount.", "quench_ps": 13.8, "partly_crystallised": false, "strongest_bragg_peak_of_the_cations": 0.22, "barriers_ev": {"electrons": 2.983, "holes": 0.702}, "r2scan_gap_at_one_k_point_ev": 1.686, "largest_force_left_ev_angstrom": 0.038, "structure_from_learned_potential": {"lattice_angstrom": [[9.567, 5.524, 0.0], [-9.567, 5.524, 0.0], [0.0, 0.0, 45.601]], "sites_fractional": [["Ga", 0.0035, 0.5123, 0.6155], ["Ga", 0.1733, 0.8423, 0.6126], ["Ga", 0.0061, 0.0111, 0.6154], ["Ga", 0.1693, 0.3421, 0.6136], ["Ga", 0.3365, 0.6713, 0.6134], ["Ga", 0.3348, 0.1741, 0.613], ["Ga", 0.5099, 0.5079, 0.6154], ["Ga", 0.6681, 0.8353, 0.6159], ["Ga", 0.5042, 0.0035, 0.6156], ["Ga", 0.6675, 0.3333, 0.6145], ["Ga", 0.84, 0.6734, 0.6149], ["Ga", 0.8358, 0.1745, 0.6154], ["N", 0.1714, 0.6734, 0.5999], ["N", 0.3421, 0.0089, 0.6007], ["N", 0.1696, 0.1759, 0.5996], ["N", 0.3421, 0.5063, 0.6013], ["N", 0.5037, 0.8377, 0.6012], ["N", 0.5048, 0.3397, 0.6008], ["N", 0.6735, 0.6735, 0.6011], ["N", 0.8344, 0.0046, 0.6029], ["N", 0.6684, 0.1686, 0.6008], ["N", 0.8334, 0.5026, 0.6019], ["N", 0.003, 0.8419, 0.6007], ["N", 0.9997, 0.3418, 0.6009], ["Ga", 0.167, 0.667, 0.5576], ["Ga", 0.3351, 0.0012, 0.5579], ["Ga", 0.1667, 0.1675, 0.5575], ["Ga", 0.3348, 0.5005, 0.5582], ["Ga", 0.5008, 0.8341, 0.5582], ["Ga", 0.5008, 0.3344, 0.558], ["Ga", 0.6675, 0.6675, 0.5583], ["Ga", 0.8335, 0.0004, 0.559], ["Ga", 0.6668, 0.1666, 0.5581], ["Ga", 0.8335, 0.5002, 0.5585], ["Ga", 0.9999, 0.8345, 0.5581], ["Ga", 0.9995, 0.3344, 0.5582], ["N", 0.0, 0.5, 0.5443], ["N", 0.1667, 0.8333, 0.5443], ["N", 0.0, 0.0, 0.5443], ["N", 0.1667, 0.3333, 0.5443], ["N", 0.3333, 0.6667, 0.5443], ["N", 0.3333, 0.1667, 0.5443], ["N", 0.5, 0.5, 0.5443], ["N", 0.6667, 0.8333, 0.5443], ["N", 0.5, 0.0, 0.5443], ["N", 0.6667, 0.3333, 0.5443], ["N", 0.8333, 0.6667, 0.5443], ["N", 0.8333, 0.1667, 0.5443], ["Ga", 0.0, 0.5, 0.5014], ["Ga", 0.1667, 0.8333, 0.5014], ["Ga", 0.0, 0.0, 0.5014], ["Ga", 0.1667, 0.3333, 0.5014], ["Ga", 0.3333, 0.6667, 0.5014], ["Ga", 0.3333, 0.1667, 0.5014], ["Ga", 0.5, 0.5, 0.5014], ["Ga", 0.6667, 0.8333, 0.5014], ["Ga", 0.5, 0.0, 0.5014], ["Ga", 0.6667, 0.3333, 0.5014], ["Ga", 0.8333, 0.6667, 0.5014], ["Ga", 0.8333, 0.1667, 0.5014], ["N", 0.1667, 0.6667, 0.4873], ["N", 0.3333, 1.0, 0.4873], ["N", 0.1667, 0.1667, 0.4873], ["N", 0.3333, 0.5, 0.4873], ["N", 0.5, 0.8333, 0.4873], ["N", 0.5, 0.3333, 0.4873], ["N", 0.6667, 0.6667, 0.4873], ["N", 0.8333, 1.0, 0.4873], ["N", 0.6667, 0.1667, 0.4873], ["N", 0.8333, 0.5, 0.4873], ["N", 0.0, 0.8333, 0.4873], ["N", 1.0, 0.3333, 0.4873], ["Ga", 0.1667, 0.6667, 0.4444], ["Ga", 0.3333, 1.0, 0.4444], ["Ga", 0.1667, 0.1667, 0.4444], ["Ga", 0.3333, 0.5, 0.4444], ["Ga", 0.5, 0.8333, 0.4444], ["Ga", 0.5, 0.3333, 0.4444], ["Ga", 0.6667, 0.6667, 0.4444], ["Ga", 0.8333, 1.0, 0.4444], ["Ga", 0.6667, 0.1667, 0.4444], ["Ga", 0.8333, 0.5, 0.4444], ["Ga", 0.0, 0.8333, 0.4444], ["Ga", 1.0, 0.3333, 0.4444], ["N", 0.0, 0.5, 0.4304], ["N", 0.1667, 0.8333, 0.4304], ["N", 0.0, 0.0, 0.4304], ["N", 0.1667, 0.3333, 0.4304], ["N", 0.3333, 0.6667, 0.4304], ["N", 0.3333, 0.1667, 0.4304], ["N", 0.5, 0.5, 0.4304], ["N", 0.6667, 0.8333, 0.4304], ["N", 0.5, 0.0, 0.4304], ["N", 0.6667, 0.3333, 0.4304], ["N", 0.8333, 0.6667, 0.4304], ["N", 0.8333, 0.1667, 0.4304], ["Ga", 0.0, 0.5, 0.3875], ["Ga", 0.1667, 0.8333, 0.3875], ["Ga", 0.0, 0.0, 0.3875], ["Ga", 0.1667, 0.3333, 0.3875], ["Ga", 0.3333, 0.6667, 0.3875], ["Ga", 0.3333, 0.1667, 0.3875], ["Ga", 0.5, 0.5, 0.3875], ["Ga", 0.6667, 0.8333, 0.3875], ["Ga", 0.5, 0.0, 0.3875], ["Ga", 0.6667, 0.3333, 0.3875], ["Ga", 0.8333, 0.6667, 0.3875], ["Ga", 0.8333, 0.1667, 0.3875], ["N", 0.1667, 0.6667, 0.3734], ["N", 0.3333, 1.0, 0.3734], ["N", 0.1667, 0.1667, 0.3734], ["N", 0.3333, 0.5, 0.3734], ["N", 0.5, 0.8333, 0.3734], ["N", 0.5, 0.3333, 0.3734], ["N", 0.6667, 0.6667, 0.3734], ["N", 0.8333, 1.0, 0.3734], ["N", 0.6667, 0.1667, 0.3734], ["N", 0.8333, 0.5, 0.3734], ["N", 0.0, 0.8333, 0.3734], ["N", 1.0, 0.3333, 0.3734], ["H", 0.3333, 1.0, 0.3511], ["H", 0.1667, 0.1667, 0.3511], ["H", 0.3333, 0.5, 0.3511], ["H", 0.5, 0.8333, 0.3511], ["H", 0.6667, 0.6667, 0.3511], ["H", 0.6667, 0.1667, 0.3511], ["H", 0.8333, 0.5, 0.3511], ["H", 0.0, 0.8333, 0.3511], ["H", 1.0, 0.3333, 0.3511], ["Ga", 0.9975, 0.4965, 0.9998], ["Ga", 0.1655, 0.8321, 0.0009], ["Ga", 0.0006, 0.9946, 0.0046], ["Ga", 0.1636, 0.3272, 0.0035], ["Ga", 0.3263, 0.6631, 0.0013], ["Ga", 0.3288, 0.1616, 0.9981], ["Ga", 0.4985, 0.5024, 0.9973], ["Ga", 0.6532, 0.8277, 0.0012], ["Ga", 0.4986, 0.9985, 0.0011], ["Ga", 0.6659, 0.3288, 0.9993], ["Ga", 0.8292, 0.6607, 0.9984], ["Ga", 0.8327, 0.1588, 0.0012], ["N", 0.1606, 0.6618, 0.0145], ["N", 0.3333, 0.0009, 0.0142], ["N", 0.1684, 0.1637, 0.016], ["N", 0.3332, 0.4993, 0.0142], ["N", 0.4893, 0.8304, 0.0159], ["N", 0.4978, 0.3327, 0.0108], ["N", 0.6644, 0.6641, 0.0128], ["N", 0.8271, 0.9902, 0.0149], ["N", 0.6667, 0.1637, 0.0139], ["N", 0.8301, 0.4954, 0.0136], ["N", 0.9948, 0.8234, 0.0145], ["N", 0.996, 0.33, 0.0143], ["Ga", 0.1659, 0.6659, 0.0572], ["Ga", 0.3335, 0.0006, 0.0569], ["Ga", 0.1682, 0.1667, 0.0581], ["Ga", 0.3346, 0.5008, 0.0571], ["Ga", 0.4985, 0.8332, 0.0579], ["Ga", 0.4994, 0.3334, 0.0557], ["Ga", 0.6666, 0.666, 0.0563], ["Ga", 0.832, 0.9986, 0.0576], ["Ga", 0.6667, 0.1666, 0.057], ["Ga", 0.8332, 0.4997, 0.0566], ["Ga", 0.999, 0.8306, 0.0573], ["Ga", 0.9992, 0.3335, 0.0573], ["N", 0.0, 0.5, 0.071], ["N", 0.1667, 0.8333, 0.071], ["N", 0.0, 0.0, 0.071], ["N", 0.1667, 0.3333, 0.071], ["N", 0.3333, 0.6667, 0.071], ["N", 0.3333, 0.1667, 0.071], ["N", 0.5, 0.5, 0.071], ["N", 0.6667, 0.8333, 0.071], ["N", 0.5, 0.0, 0.071], ["N", 0.6667, 0.3333, 0.071], ["N", 0.8333, 0.6667, 0.071], ["N", 0.8333, 0.1667, 0.071], ["Ga", 0.0, 0.5, 0.1139], ["Ga", 0.1667, 0.8333, 0.1139], ["Ga", 0.0, 0.0, 0.1139], ["Ga", 0.1667, 0.3333, 0.1139], ["Ga", 0.3333, 0.6667, 0.1139], ["Ga", 0.3333, 0.1667, 0.1139], ["Ga", 0.5, 0.5, 0.1139], ["Ga", 0.6667, 0.8333, 0.1139], ["Ga", 0.5, 0.0, 0.1139], ["Ga", 0.6667, 0.3333, 0.1139], ["Ga", 0.8333, 0.6667, 0.1139], ["Ga", 0.8333, 0.1667, 0.1139], ["N", 0.1667, 0.6667, 0.1279], ["N", 0.3333, 1.0, 0.1279], ["N", 0.1667, 0.1667, 0.1279], ["N", 0.3333, 0.5, 0.1279], ["N", 0.5, 0.8333, 0.1279], ["N", 0.5, 0.3333, 0.1279], ["N", 0.6667, 0.6667, 0.1279], ["N", 0.8333, 1.0, 0.1279], ["N", 0.6667, 0.1667, 0.1279], ["N", 0.8333, 0.5, 0.1279], ["N", 0.0, 0.8333, 0.1279], ["N", 1.0, 0.3333, 0.1279], ["Ga", 0.1667, 0.6667, 0.1709], ["Ga", 0.3333, 1.0, 0.1709], ["Ga", 0.1667, 0.1667, 0.1709], ["Ga", 0.3333, 0.5, 0.1709], ["Ga", 0.5, 0.8333, 0.1709], ["Ga", 0.5, 0.3333, 0.1709], ["Ga", 0.6667, 0.6667, 0.1709], ["Ga", 0.8333, 1.0, 0.1709], ["Ga", 0.6667, 0.1667, 0.1709], ["Ga", 0.8333, 0.5, 0.1709], ["Ga", 0.0, 0.8333, 0.1709], ["Ga", 1.0, 0.3333, 0.1709], ["N", 0.0, 0.5, 0.1849], ["N", 0.1667, 0.8333, 0.1849], ["N", 0.0, 0.0, 0.1849], ["N", 0.1667, 0.3333, 0.1849], ["N", 0.3333, 0.6667, 0.1849], ["N", 0.3333, 0.1667, 0.1849], ["N", 0.5, 0.5, 0.1849], ["N", 0.6667, 0.8333, 0.1849], ["N", 0.5, 0.0, 0.1849], ["N", 0.6667, 0.3333, 0.1849], ["N", 0.8333, 0.6667, 0.1849], ["N", 0.8333, 0.1667, 0.1849], ["Ga", 0.0, 0.5, 0.2278], ["Ga", 0.1667, 0.8333, 0.2278], ["Ga", 0.0, 0.0, 0.2278], ["Ga", 0.1667, 0.3333, 0.2278], ["Ga", 0.3333, 0.6667, 0.2278], ["Ga", 0.3333, 0.1667, 0.2278], ["Ga", 0.5, 0.5, 0.2278], ["Ga", 0.6667, 0.8333, 0.2278], ["Ga", 0.5, 0.0, 0.2278], ["Ga", 0.6667, 0.3333, 0.2278], ["Ga", 0.8333, 0.6667, 0.2278], ["Ga", 0.8333, 0.1667, 0.2278], ["N", 0.1667, 0.6667, 0.2419], ["N", 0.3333, 1.0, 0.2419], ["N", 0.1667, 0.1667, 0.2419], ["N", 0.3333, 0.5, 0.2419], ["N", 0.5, 0.8333, 0.2419], ["N", 0.5, 0.3333, 0.2419], ["N", 0.6667, 0.6667, 0.2419], ["N", 0.8333, 1.0, 0.2419], ["N", 0.6667, 0.1667, 0.2419], ["N", 0.8333, 0.5, 0.2419], ["N", 0.0, 0.8333, 0.2419], ["N", 1.0, 0.3333, 0.2419], ["H", 0.3333, 1.0, 0.2642], ["H", 0.1667, 0.1667, 0.2642], ["H", 0.3333, 0.5, 0.2642], ["H", 0.5, 0.8333, 0.2642], ["H", 0.6667, 0.6667, 0.2642], ["H", 0.6667, 0.1667, 0.2642], ["H", 0.8333, 0.5, 0.2642], ["H", 0.0, 0.8333, 0.2642], ["H", 1.0, 0.3333, 0.2642], ["O", 0.2048, 0.3625, 0.8564], ["Al", 0.4994, 0.3269, 0.668], ["O", 0.9829, 0.3004, 0.8809], ["O", 0.1709, 0.87, 0.6518], ["O", 0.936, 0.4762, 0.7405], ["O", 0.3099, 0.1334, 0.9571], ["Al", 0.2628, 0.6096, 0.7931], ["Al", 0.1489, 0.6905, 0.9356], ["Al", 0.3144, 0.2262, 0.7173], ["O", 0.7328, 0.7187, 0.7087], ["Al", 0.0258, 0.1013, 0.7388], ["Al", 0.9909, 0.497, 0.8186], ["Al", 0.9621, 0.2584, 0.7913], ["O", 0.6864, 0.1861, 0.7107], ["O", 0.6407, 0.6129, 0.7997], ["Al", 0.3614, 0.502, 0.8441], ["Al", 0.8228, 0.3231, 0.8801], ["Al", 0.0732, 0.9185, 0.8802], ["O", 0.019, 0.9391, 0.7437], ["Al", 0.6842, 0.179, 0.8208], ["Al", 0.8281, 0.6795, 0.8059], ["Al", 0.3859, 0.8283, 0.7401], ["Al", 0.0465, 0.2057, 0.8596], ["O", 0.1531, 0.2137, 0.7124], ["O", 0.3506, 0.2294, 0.7545], ["Lu", 0.0102, 0.2112, 0.6809], ["Al", 0.3071, 0.4876, 0.9471], ["O", 0.5483, 0.9772, 0.756], ["O", 0.3344, 0.6215, 0.8651], ["O", 0.0209, 0.1278, 0.9197], ["O", 0.6689, 0.6233, 0.9088], ["O", 0.1741, 0.3316, 0.9635], ["O", 0.032, 0.8744, 0.692], ["O", 0.3261, 0.9334, 0.8129], ["Lu", 0.6557, 0.816, 0.8063], ["O", 0.2006, 0.0978, 0.8079], ["O", 0.8748, 0.0753, 0.7182], ["Al", 0.1793, 0.48, 0.8825], ["O", 0.3349, 0.1883, 0.6534], ["Al", 0.3128, 0.986, 0.934], ["O", 0.4376, 0.7712, 0.7951], ["O", 0.1759, 0.6533, 0.8224], ["O", 0.1151, 0.791, 0.8653], ["O", 0.8214, 0.1903, 0.7623], ["Al", 0.9909, 0.6151, 0.8846], ["Al", 0.169, 0.0175, 0.6707], ["O", 0.3174, 0.8323, 0.9212], ["Al", 0.8317, 0.4831, 0.9421], ["Al", 0.4491, 0.8218, 0.9424], ["O", 0.7449, 0.8841, 0.7604], ["Lu", 0.2772, 0.2994, 0.7887], ["O", 0.4606, 0.8137, 0.7079], ["Al", 0.0271, 0.7291, 0.6738], ["O", 0.1771, 0.9986, 0.9125], ["O", 0.9437, 0.4851, 0.8565], ["Al", 0.1541, 0.107, 0.9384], ["O", 0.0392, 0.5752, 0.6551], ["O", 0.2527, 0.6544, 0.7534], ["O", 0.1129, 0.5719, 0.9032], ["O", 0.6495, 0.0086, 0.8141], ["O", 0.8903, 0.7963, 0.8853], ["Al", 0.8503, 0.7273, 0.9224], ["Al", 0.1707, 0.5358, 0.6682], ["O", 0.9816, 0.1593, 0.8226], ["O", 0.3402, 0.5061, 0.8061], ["O", 0.6919, 0.3202, 0.9583], ["O", 0.2285, 0.4264, 0.914], ["O", 0.5571, 0.5038, 0.6556], ["Al", 0.4865, 0.0784, 0.8747], ["O", 0.0243, 0.0094, 0.9651], ["O", 0.8051, 0.6163, 0.9581], ["O", 0.4807, 0.5343, 0.9564], ["Al", 0.6966, 0.6756, 0.673], ["Al", 0.8896, 0.0149, 0.9451], ["O", 0.6879, 0.3544, 0.7555], ["Lu", 0.9981, 0.3076, 0.9301], ["O", 0.0837, 0.4442, 0.7919], ["Al", 0.828, 0.8041, 0.7398], ["O", 0.5396, 0.9911, 0.6567], ["Al", 0.1465, 0.8989, 0.7239], ["O", 0.5807, 0.8039, 0.9639], ["Al", 0.5862, 0.4814, 0.8271], ["Al", 0.8311, 0.5223, 0.7629], ["O", 0.6307, 0.787, 0.6565], ["Al", 0.7977, 0.3012, 0.7384], ["Al", 0.4829, 0.9506, 0.7965], ["O", 0.8269, 0.1881, 0.6563], ["O", 0.8487, 0.6794, 0.6558], ["Al", 0.2589, 0.815, 0.8425], ["O", 0.7718, 0.2094, 0.9137], ["O", 0.484, 0.3247, 0.705], ["O", 0.5128, 0.0043, 0.9592], ["O", 0.5319, 0.1445, 0.798], ["O", 0.8384, 0.6807, 0.762], ["O", 0.3348, 0.6783, 0.655], ["O", 0.0674, 0.2061, 0.7697], ["Al", 0.4892, 0.7785, 0.8747], ["O", 0.3607, 0.0974, 0.8576], ["O", 0.6366, 0.7895, 0.8564], ["Al", 0.628, 0.1629, 0.9365], ["O", 0.4534, 0.3169, 0.8155], ["O", 0.9936, 0.5003, 0.9576], ["O", 0.6617, 0.2023, 0.8594], ["O", 0.059, 0.0491, 0.86], ["O", 0.6288, 0.2853, 0.6552], ["O", 0.4321, 0.8971, 0.8641], ["Al", 0.1102, 0.5755, 0.7282], ["Al", 0.7294, 0.0212, 0.7447], ["O", 0.1069, 0.7152, 0.7093], ["O", 0.4814, 0.1066, 0.9129], ["Al", 0.6684, 0.1609, 0.6722], ["O", 0.0468, 0.0665, 0.6544], ["O", 0.5172, 0.7666, 0.9126], ["O", 0.9995, 0.7015, 0.9204], ["O", 0.1539, 0.3818, 0.652], ["O", 0.3012, 0.9276, 0.745], ["O", 0.8274, 0.4611, 0.9035], ["O", 0.8979, 0.5646, 0.7991], ["O", 0.1183, 0.4627, 0.7026], ["O", 0.515, 0.5194, 0.8575], ["O", 0.8898, 0.8589, 0.8125], ["Lu", 0.4949, 0.1577, 0.7489], ["Al", 0.0288, 0.0237, 0.8206], ["O", 0.1883, 0.8365, 0.9617], ["Al", 0.4928, 0.8176, 0.6716], ["O", 0.8485, 0.1349, 0.9614], ["Al", 0.3668, 0.1202, 0.82], ["Al", 0.6083, 0.7011, 0.9353], ["O", 0.7931, 0.8393, 0.9383], ["O", 0.8532, 0.3065, 0.8137], ["Al", 0.7001, 0.6743, 0.8705], ["O", 0.7608, 0.5951, 0.8433], ["O", 0.3009, 0.6466, 0.9587], ["O", 0.2708, 0.0593, 0.7038]]}, "structure_after_r2scan": {"lattice_angstrom": [[9.567, 5.524, 0.0], [-9.567, 5.524, 0.0], [0.0, 0.0, 45.601]], "sites_fractional": [["Ga", 0.0038, 0.5101, 0.6157], ["Ga", 0.1731, 0.8405, 0.6129], ["Ga", 0.0064, 0.0102, 0.616], ["Ga", 0.17, 0.3408, 0.614], ["Ga", 0.3364, 0.6701, 0.6138], ["Ga", 0.3348, 0.1721, 0.6134], ["Ga", 0.5098, 0.5061, 0.6155], ["Ga", 0.6679, 0.8334, 0.6162], ["Ga", 0.5047, 0.002, 0.6158], ["Ga", 0.6673, 0.3318, 0.6148], ["Ga", 0.8399, 0.6719, 0.6152], ["Ga", 0.8364, 0.1735, 0.6157], ["N", 0.1715, 0.6719, 0.6], ["N", 0.3424, 0.0073, 0.6008], ["N", 0.1699, 0.1748, 0.5998], ["N", 0.3425, 0.5057, 0.6014], ["N", 0.5038, 0.8362, 0.6013], ["N", 0.5048, 0.3383, 0.6008], ["N", 0.6734, 0.672, 0.6011], ["N", 0.8344, 0.0032, 0.603], ["N", 0.6686, 0.1675, 0.6009], ["N", 0.8337, 0.5011, 0.602], ["N", 0.003, 0.8408, 0.6008], ["N", 0.0003, 0.3404, 0.6009], ["Ga", 0.167, 0.6669, 0.5578], ["Ga", 0.3352, 0.0011, 0.5582], ["Ga", 0.1667, 0.1675, 0.5578], ["Ga", 0.3349, 0.5005, 0.5584], ["Ga", 0.5007, 0.834, 0.5584], ["Ga", 0.5007, 0.3343, 0.5582], ["Ga", 0.6676, 0.6674, 0.5585], ["Ga", 0.8335, 0.0003, 0.5593], ["Ga", 0.6668, 0.1665, 0.5584], ["Ga", 0.8335, 0.5, 0.5587], ["Ga", 0.9998, 0.8346, 0.5584], ["Ga", 0.9995, 0.3343, 0.5585], ["N", 0.0, 0.5, 0.5443], ["N", 0.1667, 0.8333, 0.5443], ["N", 0.0, 0.0, 0.5443], ["N", 0.1667, 0.3333, 0.5443], ["N", 0.3333, 0.6667, 0.5443], ["N", 0.3333, 0.1667, 0.5443], ["N", 0.5, 0.5, 0.5443], ["N", 0.6667, 0.8333, 0.5443], ["N", 0.5, 0.0, 0.5443], ["N", 0.6667, 0.3333, 0.5443], ["N", 0.8333, 0.6667, 0.5443], ["N", 0.8333, 0.1667, 0.5443], ["Ga", 0.0, 0.5, 0.5014], ["Ga", 0.1667, 0.8333, 0.5014], ["Ga", 0.0, 0.0, 0.5014], ["Ga", 0.1667, 0.3333, 0.5014], ["Ga", 0.3333, 0.6667, 0.5014], ["Ga", 0.3333, 0.1667, 0.5014], ["Ga", 0.5, 0.5, 0.5014], ["Ga", 0.6667, 0.8333, 0.5014], ["Ga", 0.5, 0.0, 0.5014], ["Ga", 0.6667, 0.3333, 0.5014], ["Ga", 0.8333, 0.6667, 0.5014], ["Ga", 0.8333, 0.1667, 0.5014], ["N", 0.1667, 0.6667, 0.4873], ["N", 0.3333, 1.0, 0.4873], ["N", 0.1667, 0.1667, 0.4873], ["N", 0.3333, 0.5, 0.4873], ["N", 0.5, 0.8333, 0.4873], ["N", 0.5, 0.3333, 0.4873], ["N", 0.6667, 0.6667, 0.4873], ["N", 0.8333, 1.0, 0.4873], ["N", 0.6667, 0.1667, 0.4873], ["N", 0.8333, 0.5, 0.4873], ["N", 0.0, 0.8333, 0.4873], ["N", 1.0, 0.3333, 0.4873], ["Ga", 0.1667, 0.6667, 0.4444], ["Ga", 0.3333, 1.0, 0.4444], ["Ga", 0.1667, 0.1667, 0.4444], ["Ga", 0.3333, 0.5, 0.4444], ["Ga", 0.5, 0.8333, 0.4444], ["Ga", 0.5, 0.3333, 0.4444], ["Ga", 0.6667, 0.6667, 0.4444], ["Ga", 0.8333, 1.0, 0.4444], ["Ga", 0.6667, 0.1667, 0.4444], ["Ga", 0.8333, 0.5, 0.4444], ["Ga", 0.0, 0.8333, 0.4444], ["Ga", 1.0, 0.3333, 0.4444], ["N", 0.0, 0.5, 0.4304], ["N", 0.1667, 0.8333, 0.4304], ["N", 0.0, 0.0, 0.4304], ["N", 0.1667, 0.3333, 0.4304], ["N", 0.3333, 0.6667, 0.4304], ["N", 0.3333, 0.1667, 0.4304], ["N", 0.5, 0.5, 0.4304], ["N", 0.6667, 0.8333, 0.4304], ["N", 0.5, 0.0, 0.4304], ["N", 0.6667, 0.3333, 0.4304], ["N", 0.8333, 0.6667, 0.4304], ["N", 0.8333, 0.1667, 0.4304], ["Ga", 0.0, 0.5, 0.3875], ["Ga", 0.1667, 0.8333, 0.3875], ["Ga", 0.0, 0.0, 0.3875], ["Ga", 0.1667, 0.3333, 0.3875], ["Ga", 0.3333, 0.6667, 0.3875], ["Ga", 0.3333, 0.1667, 0.3875], ["Ga", 0.5, 0.5, 0.3875], ["Ga", 0.6667, 0.8333, 0.3875], ["Ga", 0.5, 0.0, 0.3875], ["Ga", 0.6667, 0.3333, 0.3875], ["Ga", 0.8333, 0.6667, 0.3875], ["Ga", 0.8333, 0.1667, 0.3875], ["N", 0.1667, 0.6667, 0.3734], ["N", 0.3333, 1.0, 0.3734], ["N", 0.1667, 0.1667, 0.3734], ["N", 0.3333, 0.5, 0.3734], ["N", 0.5, 0.8333, 0.3734], ["N", 0.5, 0.3333, 0.3734], ["N", 0.6667, 0.6667, 0.3734], ["N", 0.8333, 1.0, 0.3734], ["N", 0.6667, 0.1667, 0.3734], ["N", 0.8333, 0.5, 0.3734], ["N", 0.0, 0.8333, 0.3734], ["N", 1.0, 0.3333, 0.3734], ["H", 0.3333, 1.0, 0.3511], ["H", 0.1667, 0.1667, 0.3511], ["H", 0.3333, 0.5, 0.3511], ["H", 0.5, 0.8333, 0.3511], ["H", 0.6667, 0.6667, 0.3511], ["H", 0.6667, 0.1667, 0.3511], ["H", 0.8333, 0.5, 0.3511], ["H", 0.0, 0.8333, 0.3511], ["H", 1.0, 0.3333, 0.3511], ["Ga", 0.9966, 0.4952, 0.9997], ["Ga", 0.1648, 0.8307, 0.0007], ["Ga", 0.9998, 0.9939, 0.0043], ["Ga", 0.1631, 0.327, 0.0034], ["Ga", 0.3258, 0.6621, 0.0011], ["Ga", 0.3276, 0.1601, 0.9978], ["Ga", 0.4977, 0.5017, 0.9973], ["Ga", 0.6527, 0.827, 0.001], ["Ga", 0.4981, 0.9978, 0.0008], ["Ga", 0.6655, 0.3283, 0.999], ["Ga", 0.8285, 0.6593, 0.9983], ["Ga", 0.8321, 0.158, 0.0009], ["N", 0.1602, 0.6606, 0.0146], ["N", 0.3328, 0.0, 0.0142], ["N", 0.1678, 0.1631, 0.0158], ["N", 0.333, 0.499, 0.0145], ["N", 0.4889, 0.8298, 0.0158], ["N", 0.4971, 0.3317, 0.0108], ["N", 0.6639, 0.6635, 0.0129], ["N", 0.8265, 0.9893, 0.0149], ["N", 0.6664, 0.1632, 0.0139], ["N", 0.8296, 0.4944, 0.0137], ["N", 0.9944, 0.8228, 0.0145], ["N", 0.9952, 0.3289, 0.0145], ["Ga", 0.1659, 0.6658, 0.057], ["Ga", 0.3335, 0.0005, 0.0567], ["Ga", 0.1682, 0.1667, 0.0578], ["Ga", 0.3345, 0.5008, 0.057], ["Ga", 0.4983, 0.8332, 0.0577], ["Ga", 0.4993, 0.3333, 0.0554], ["Ga", 0.6666, 0.666, 0.0561], ["Ga", 0.8318, 0.9985, 0.0574], ["Ga", 0.6666, 0.1665, 0.0568], ["Ga", 0.833, 0.4995, 0.0564], ["Ga", 0.9989, 0.8305, 0.0571], ["Ga", 0.999, 0.3334, 0.0571], ["N", 0.0, 0.5, 0.071], ["N", 0.1667, 0.8333, 0.071], ["N", 0.0, 0.0, 0.071], ["N", 0.1667, 0.3333, 0.071], ["N", 0.3333, 0.6667, 0.071], ["N", 0.3333, 0.1667, 0.071], ["N", 0.5, 0.5, 0.071], ["N", 0.6667, 0.8333, 0.071], ["N", 0.5, 0.0, 0.071], ["N", 0.6667, 0.3333, 0.071], ["N", 0.8333, 0.6667, 0.071], ["N", 0.8333, 0.1667, 0.071], ["Ga", 0.0, 0.5, 0.1139], ["Ga", 0.1667, 0.8333, 0.1139], ["Ga", 0.0, 0.0, 0.1139], ["Ga", 0.1667, 0.3333, 0.1139], ["Ga", 0.3333, 0.6667, 0.1139], ["Ga", 0.3333, 0.1667, 0.1139], ["Ga", 0.5, 0.5, 0.1139], ["Ga", 0.6667, 0.8333, 0.1139], ["Ga", 0.5, 0.0, 0.1139], ["Ga", 0.6667, 0.3333, 0.1139], ["Ga", 0.8333, 0.6667, 0.1139], ["Ga", 0.8333, 0.1667, 0.1139], ["N", 0.1667, 0.6667, 0.1279], ["N", 0.3333, 1.0, 0.1279], ["N", 0.1667, 0.1667, 0.1279], ["N", 0.3333, 0.5, 0.1279], ["N", 0.5, 0.8333, 0.1279], ["N", 0.5, 0.3333, 0.1279], ["N", 0.6667, 0.6667, 0.1279], ["N", 0.8333, 1.0, 0.1279], ["N", 0.6667, 0.1667, 0.1279], ["N", 0.8333, 0.5, 0.1279], ["N", 0.0, 0.8333, 0.1279], ["N", 1.0, 0.3333, 0.1279], ["Ga", 0.1667, 0.6667, 0.1709], ["Ga", 0.3333, 1.0, 0.1709], ["Ga", 0.1667, 0.1667, 0.1709], ["Ga", 0.3333, 0.5, 0.1709], ["Ga", 0.5, 0.8333, 0.1709], ["Ga", 0.5, 0.3333, 0.1709], ["Ga", 0.6667, 0.6667, 0.1709], ["Ga", 0.8333, 1.0, 0.1709], ["Ga", 0.6667, 0.1667, 0.1709], ["Ga", 0.8333, 0.5, 0.1709], ["Ga", 0.0, 0.8333, 0.1709], ["Ga", 1.0, 0.3333, 0.1709], ["N", 0.0, 0.5, 0.1849], ["N", 0.1667, 0.8333, 0.1849], ["N", 0.0, 0.0, 0.1849], ["N", 0.1667, 0.3333, 0.1849], ["N", 0.3333, 0.6667, 0.1849], ["N", 0.3333, 0.1667, 0.1849], ["N", 0.5, 0.5, 0.1849], ["N", 0.6667, 0.8333, 0.1849], ["N", 0.5, 0.0, 0.1849], ["N", 0.6667, 0.3333, 0.1849], ["N", 0.8333, 0.6667, 0.1849], ["N", 0.8333, 0.1667, 0.1849], ["Ga", 0.0, 0.5, 0.2278], ["Ga", 0.1667, 0.8333, 0.2278], ["Ga", 0.0, 0.0, 0.2278], ["Ga", 0.1667, 0.3333, 0.2278], ["Ga", 0.3333, 0.6667, 0.2278], ["Ga", 0.3333, 0.1667, 0.2278], ["Ga", 0.5, 0.5, 0.2278], ["Ga", 0.6667, 0.8333, 0.2278], ["Ga", 0.5, 0.0, 0.2278], ["Ga", 0.6667, 0.3333, 0.2278], ["Ga", 0.8333, 0.6667, 0.2278], ["Ga", 0.8333, 0.1667, 0.2278], ["N", 0.1667, 0.6667, 0.2419], ["N", 0.3333, 1.0, 0.2419], ["N", 0.1667, 0.1667, 0.2419], ["N", 0.3333, 0.5, 0.2419], ["N", 0.5, 0.8333, 0.2419], ["N", 0.5, 0.3333, 0.2419], ["N", 0.6667, 0.6667, 0.2419], ["N", 0.8333, 1.0, 0.2419], ["N", 0.6667, 0.1667, 0.2419], ["N", 0.8333, 0.5, 0.2419], ["N", 0.0, 0.8333, 0.2419], ["N", 1.0, 0.3333, 0.2419], ["H", 0.3333, 1.0, 0.2642], ["H", 0.1667, 0.1667, 0.2642], ["H", 0.3333, 0.5, 0.2642], ["H", 0.5, 0.8333, 0.2642], ["H", 0.6667, 0.6667, 0.2642], ["H", 0.6667, 0.1667, 0.2642], ["H", 0.8333, 0.5, 0.2642], ["H", 0.0, 0.8333, 0.2642], ["H", 1.0, 0.3333, 0.2642], ["O", 0.2002, 0.3544, 0.8567], ["Al", 0.4979, 0.3245, 0.6684], ["O", 0.9794, 0.2934, 0.8812], ["O", 0.1692, 0.8668, 0.6518], ["O", 0.9319, 0.468, 0.7407], ["O", 0.3069, 0.1286, 0.9571], ["Al", 0.2587, 0.6004, 0.7934], ["Al", 0.147, 0.6858, 0.9353], ["Al", 0.3125, 0.2211, 0.7178], ["O", 0.7298, 0.7133, 0.7088], ["Al", 0.0218, 0.0928, 0.739], ["Al", 0.9883, 0.4883, 0.8187], ["Al", 0.9583, 0.2496, 0.7916], ["O", 0.6845, 0.1813, 0.7105], ["O", 0.638, 0.6018, 0.8002], ["Al", 0.3584, 0.492, 0.8446], ["Al", 0.819, 0.316, 0.8799], ["Al", 0.0701, 0.9112, 0.88], ["O", 0.0149, 0.9308, 0.7436], ["Al", 0.6818, 0.1697, 0.8211], ["Al", 0.825, 0.67, 0.8064], ["Al", 0.3825, 0.8201, 0.7407], ["Al", 0.0422, 0.1979, 0.8597], ["O", 0.1505, 0.2075, 0.713], ["O", 0.346, 0.2204, 0.7548], ["Lu", 0.0103, 0.2128, 0.6821], ["Al", 0.3058, 0.4852, 0.9466], ["O", 0.5454, 0.9695, 0.7562], ["O", 0.3322, 0.6132, 0.8654], ["O", 0.0206, 0.125, 0.9198], ["O", 0.6657, 0.6179, 0.9092], ["O", 0.1723, 0.333, 0.9638], ["O", 0.0309, 0.8695, 0.6921], ["O", 0.3224, 0.9248, 0.8132], ["Lu", 0.6493, 0.8039, 0.8063], ["O", 0.196, 0.0883, 0.8086], ["O", 0.8717, 0.0702, 0.7185], ["Al", 0.1746, 0.4737, 0.8821], ["O", 0.335, 0.1852, 0.6535], ["Al", 0.3105, 0.9811, 0.9336], ["O", 0.4336, 0.7626, 0.7949], ["O", 0.1727, 0.6447, 0.8228], ["O", 0.1124, 0.7833, 0.8658], ["O", 0.8172, 0.1821, 0.7627], ["Al", 0.9865, 0.6075, 0.8845], ["Al", 0.167, 0.0134, 0.6712], ["O", 0.315, 0.8277, 0.9212], ["Al", 0.8324, 0.4825, 0.9417], ["Al", 0.4474, 0.8188, 0.9422], ["O", 0.7419, 0.8758, 0.7607], ["Lu", 0.2729, 0.2906, 0.7892], ["O", 0.4583, 0.8078, 0.7084], ["Al", 0.0261, 0.7246, 0.6741], ["O", 0.1721, 0.9894, 0.9127], ["O", 0.9426, 0.4775, 0.8567], ["Al", 0.1516, 0.1004, 0.9378], ["O", 0.0389, 0.5724, 0.6551], ["O", 0.2483, 0.6459, 0.7535], ["O", 0.1096, 0.5661, 0.9034], ["O", 0.6459, 0.9986, 0.8145], ["O", 0.8878, 0.7879, 0.8852], ["Al", 0.8471, 0.7225, 0.9221], ["Al", 0.1706, 0.5343, 0.6688], ["O", 0.977, 0.1503, 0.8229], ["O", 0.3387, 0.4993, 0.8067], ["O", 0.6912, 0.3176, 0.9583], ["O", 0.2272, 0.4234, 0.9137], ["O", 0.5558, 0.5015, 0.6556], ["Al", 0.4838, 0.0706, 0.8747], ["O", 0.0228, 0.0063, 0.9651], ["O", 0.8012, 0.6119, 0.9586], ["O", 0.4789, 0.5323, 0.9567], ["Al", 0.6949, 0.6717, 0.6732], ["Al", 0.8883, 0.0119, 0.9448], ["O", 0.6843, 0.3462, 0.7558], ["Lu", 0.9961, 0.305, 0.9299], ["O", 0.0813, 0.4351, 0.7922], ["Al", 0.8245, 0.7953, 0.7402], ["O", 0.54, 0.9888, 0.6568], ["Al", 0.1441, 0.8923, 0.7241], ["O", 0.5798, 0.8022, 0.9639], ["Al", 0.5828, 0.4702, 0.8274], ["Al", 0.8271, 0.514, 0.7632], ["O", 0.6302, 0.7849, 0.6567], ["Al", 0.794, 0.2931, 0.7387], ["Al", 0.4794, 0.9418, 0.797], ["O", 0.8271, 0.1885, 0.6563], ["O", 0.8472, 0.6762, 0.6559], ["Al", 0.2553, 0.8063, 0.8427], ["O", 0.7684, 0.2027, 0.9138], ["O", 0.48, 0.3239, 0.7051], ["O", 0.5111, 0.0016, 0.9593], ["O", 0.5291, 0.1357, 0.7986], ["O", 0.8349, 0.6722, 0.7621], ["O", 0.3346, 0.6772, 0.6552], ["O", 0.0621, 0.195, 0.7701], ["Al", 0.4862, 0.7705, 0.8745], ["O", 0.356, 0.088, 0.8582], ["O", 0.6322, 0.7784, 0.8565], ["Al", 0.625, 0.1604, 0.9361], ["O", 0.4482, 0.3063, 0.8159], ["O", 0.9919, 0.4964, 0.958], ["O", 0.6581, 0.1943, 0.8595], ["O", 0.0547, 0.0415, 0.8604], ["O", 0.6276, 0.2829, 0.6553], ["O", 0.4294, 0.8892, 0.8643], ["Al", 0.1057, 0.5679, 0.7286], ["Al", 0.7265, 0.0132, 0.7454], ["O", 0.1038, 0.7072, 0.7091], ["O", 0.4778, 0.1011, 0.9129], ["Al", 0.6679, 0.1588, 0.6724], ["O", 0.0473, 0.0658, 0.6548], ["O", 0.5138, 0.7608, 0.9127], ["O", 0.9923, 0.6903, 0.9211], ["O", 0.1546, 0.3815, 0.6521], ["O", 0.2966, 0.9183, 0.7451], ["O", 0.8234, 0.4535, 0.9034], ["O", 0.8951, 0.5558, 0.7992], ["O", 0.1142, 0.4557, 0.7026], ["O", 0.5112, 0.5072, 0.858], ["O", 0.8861, 0.849, 0.8131], ["Lu", 0.4908, 0.1494, 0.7501], ["Al", 0.0237, 0.0146, 0.8209], ["O", 0.187, 0.8319, 0.9617], ["Al", 0.4927, 0.8153, 0.6722], ["O", 0.8492, 0.1321, 0.9616], ["Al", 0.3622, 0.1107, 0.8206], ["Al", 0.6068, 0.6982, 0.9352], ["O", 0.7922, 0.8358, 0.9384], ["O", 0.85, 0.2978, 0.8141], ["Al", 0.6944, 0.6623, 0.8705], ["O", 0.7572, 0.584, 0.8438], ["O", 0.2997, 0.6441, 0.9588], ["O", 0.2692, 0.0547, 0.7041]]}, "definitions": "The barrier for holes is the channel's valence edge less the insulator's, and that for electrons is the insulator's conduction edge less the channel's. By our own rule, the glass's valence edge passes over one filled level for every 20 anions, which in oxides usually puts it 0.2 to 0.7 eV under the highest, and with nitrogen can put it further. Its conduction edge passes over up to as many empty levels that are spread over fewer than ten atoms.", "run_times": ["r²SCAN and HSE06 on the channel's crystal (4 atoms): 11 s on 16 vCPUs (Intel Xeon).", "melt, quench and vibrations of the glass with PET-MAD, 6 runs (120 atoms): 3,182 to 3,355 s each on 4 vCPUs (AMD EPYC).", "r²SCAN relaxation of the glass in the DFT code, 6 runs (120 atoms): 124 to 582 s each on 16 vCPUs (AMD EPYC, Intel Xeon).", "levels of the glass in the DFT code, once with HSE06 and twice with dielectric-dependent PBE0, 6 runs (120 atoms): 195 to 368 s each on 16 vCPUs (AMD EPYC, Intel Xeon).", "melt and quench of the insulator on the channel with PET-MAD, 10 runs (302 atoms): 907 to 1,875 s each on 16 vCPUs (AMD EPYC, Intel Xeon).", "r²SCAN relaxation of the stack in the DFT code, 10 runs (392 atoms): 325 to 729 s each on 16 vCPUs (AMD EPYC, Intel Xeon)."]}